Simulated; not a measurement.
{"formula": "YPS", "space_group": "Pnma", "property": "optical response and colour of a metal", "method": {"name": "r²SCAN", "program": "dft", "known_error": "In our tests on 21 metals, its reflectance near 633 nm missed the measured one by 4 percentage points in the median, but by 19 to 28 in copper, TiN and AuAl₂, and in an earlier test by 38 in VN."}, "notes": ["The spectrum is that of independent particles, without local fields or spin–orbit coupling. The free electrons' damping isn't calculated, but taken as 0.1 eV. The transitions between bands are smeared by 0.1 eV, and their lifetimes, which would smooth peaks and dips, are left out.", "A reflectance is a flat surface's at normal incidence, and the colour is that of its mirror reflection in daylight. They and ε are means over polarisations. The film is free-standing and has that mean ε, and the sunlight is AM1.5G. The sphere is far smaller than the wavelength, and a value for a range is a mean over photon energy.", "The remaining notes are on the crystal's structure and ground state.", "A crystal with this formula and space group has been made, but this one began from another, predicted structure, and needn't have the same arrangement of atoms."], "caution": "Some of these results are doubtful; see the notes after them.", "values": {"unscreened_plasma_energy_of_free_electrons_eV": null, "polarisation_of_plasmon_and_onset": "none, as they are those of the mean ε", "lowest_plasmon_eV": null, "interband_onset_eV": 0.54, "reflectance_percent": {"450 nm": 36, "550 nm": 35, "633 nm": 34, "650 nm": 34}, "permittivity_at_633_nm": {"ε1": 14, "ε2": 4.4}, "interband_ε2": {"0.5 eV": 0.6, "0.75 eV": 3.0, "1 eV": 3.2, "1.25 eV": 3.1, "1.5 eV": 2.9, "2 eV": 4.8, "3 eV": 8.3, "5 eV": 13}, "colour_CIELAB": {"L*": 66, "a*": 0, "b*": -2, "C*": 2}, "sunlight_absorbed_by_an_opaque_piece_percent": 66, "daylight_through_a_10_nm_film_percent": 46, "width_of_hyperbolic_range_eV": 0.0, "absorption_of_a_small_sphere_in_water_um2_per_um3": {"400 to 700 nm": 4.7, "700 to 1350 nm": 1.7}, "mean_interband_ε2_from_800_to_2500_nm": 2.8}, "structure": {"cell": {"a": 7.022, "b": 3.66, "c": 9.211}, "sites": [["Y", "4c", 0.2072, 0.25, 0.1611], ["P", "4c", 0.0884, 0.25, 0.4624], ["S", "4c", 0.0893, 0.25, 0.845]], "relaxed_in": "r²SCAN", "starting_structure": "a calculated one from the Alexandria database"}, "ground_state": {"method": "r²SCAN", "program": "dft", "energy_above_hull_meV_per_atom": 72, "magnetic_order": "none"}, "notes_on_the_results": {"notes": ["In this method it is a semimetal, whose few free carriers depend on how the Fermi level is smeared. Their plasma energy comes out about 0.1 eV (0.1 along a, 0.2 along b and 0.1 along c), which is too rough to count as a value, and the plasmon gets none either.", "Up to 8 eV, the mean ε₂ of the transitions between bands has a local peak of 16 at 4.4 eV. It first reaches 1 at 0.54 eV.", "At 633 nm, by axis, ε is 12 + 3.2i along a, 21 + 8.2i along b and 9.8 + 1.8i along c. Depending on the polarisation, it reflects 31% along a, 43% along b and 27% along c, a contrast of 16 points.", "The absorption of a small sphere of it in water has no strong, clear peak between 0.5 and 5 eV, but rises to 34 μm² per μm³ by 5 eV. The sphere's plasmon needs ε₁ near −3.5 and a small ε₂.", "From 5.63 eV to 6.21 eV, ε₁ is negative for one polarisation and positive for another, and that is the widest of several such stretches. But to count as hyperbolic it has to be larger in size than ε₂ in both, and no such range is 0.05 eV wide. Within that stretch it comes nearest at 6.01 eV, where ε is −2.8 + 13i along a, −1.5 + 11i along b and 2.5 + 12i along c.", "The remaining notes are on the crystal's structure and ground state.", "The crystal lies 72 meV per atom above another structure of this formula, one from the Materials Project in space group Pnma too but with its atoms arranged differently.", "The ground state's bands, in r²SCAN, touch or overlap only slightly, and that functional can close a real gap."]}, "run_times": {"this_property": ["r²SCAN single point with independent-particle optics (12 atoms, 240 k-points, 120-point k-mesh for the optics, 133 bands, k·p interpolation between the k-points): 67 s on 4 vCPUs (Intel Xeon)."]}}